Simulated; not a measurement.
{"formula": "V2Ru", "space_group": "Cmcm", "property": "relaxed structure and formation energy", "method": {"name": "r²SCAN", "program": "dft", "known_error": "On alloys and other crystals with few anions or none in our tests, it missed measured formation enthalpies by 0.05 eV per atom and volumes by 1.5% on average. Its competing phases and elements may have used any of our builds. Put on one zero, their energies agreed within 0.13 meV per atom in nine of ten, but about one magnetic run in fifty ended in another state."}, "notes": ["A learned potential took the relaxation's first steps, and DFT finished it. No distortion of lower symmetry was looked for, except any that an order of spins or orbitals brings, so the crystal may be unstable against one.", "The hull is built from a list of measured and predicted phases of these elements, in the same method. Most of those were relaxed by a learned potential and then loosely by DFT, which in a few left the potential's cell as it was.", "In our tests the cohesive energies of 22 transition metals missed by 0.4 eV per atom on average, and a compound carries its elements' errors in proportion.", "The states at the Fermi level are averaged over about 0.1 eV.", "A label such as V1 counts that element's sites, in the structure's order.", "The formation energy is relative to bcc V and hcp Ru."], "values": {"formation_energy_eV_per_atom": -0.363, "energy_above_hull_meV_per_atom": 11, "cohesive_energy_eV_per_atom": 5.58, "band_gap_eV": 0.0, "states_at_fermi_level_per_eV_per_atom": 0.57, "unenhanced_sommerfeld_coefficient_mJ_per_K2_per_mol_of_atoms": 1.35, "density_g_per_cm3": 8.51, "volume_Å3_per_atom": 13.2, "magnetic_order": "none", "dimensions_of_bonding": 3, "is_polar": false, "nearest_neighbours_Å": {"V–V": 2.54, "V–Ru": 2.58}, "neighbours": {"V1": "8 V (2 at 2.54, 4 at 2.96 and 2 at 3.04 Å) and 6 Ru (4 at 2.58 and 2 at 2.60 Å)", "V2": "10 V (2 at 2.54, 4 at 2.58 and 4 at 2.96 Å) and 4 Ru (2 at 2.59 and 2 at 2.99 Å)", "Ru": "10 V (8 at 2.58 to 2.60 and 2 at 2.99 Å) and 4 Ru (2 at 2.96 and 2 at 2.97 Å)"}, "lowest_mixture_of_other_formulas": [{"formula": "V11Ru5", "space_group": "C2/m", "share_of_atoms": 0.667, "formation_energy_eV_per_atom": -0.363, "structure_is_from": "our own calculations"}, {"formula": "V5Ru3", "space_group": "Cmmm", "share_of_atoms": 0.333, "formation_energy_eV_per_atom": -0.367, "structure_is_from": "Alexandria"}], "energy_above_that_mixture_meV_per_atom": 1}, "structure": {"cell": {"a": 2.962, "b": 12.651, "c": 4.227}, "sites": [["V", "4c", 0, 0.0865, 0.25], ["V", "4c", 0, 0.7499, 0.25], ["Ru", "4c", 0, 0.4176, 0.25]], "relaxed_in": "r²SCAN", "before_relaxation": {"source": "a calculated one from the Alexandria database", "space_group": "Cmcm", "cell": {"a": 2.988, "b": 12.727, "c": 4.254}, "sites": [["V", "4c", 0, 0.0873, 0.25], ["V", "4c", 0, 0.7496, 0.25], ["Ru", "4c", 0, 0.4177, 0.25]]}}, "notes_on_the_results": {"notes": ["The crystal lies 11 meV per atom above another structure of this formula, one from OQMD in space group I4/mmm. That structure has a formation energy of −0.374 eV per atom and 13.2 Å³ per atom, and is listed with 3 atoms in its primitive cell. On its own mesh of k-points, that structure's gap is zero in r²SCAN.", "No lower state came from starting with parallel or opposed spins."]}, "run_times": {"relaxation_and_ground_state": ["The learned potential PET-OMat, first guess at the structure, which DFT may not use (6 atoms): 8 s on 4 vCPUs (Intel Xeon).", "r²SCAN single point, 13 runs: from 8 s (6 atoms, 450 k-points, light settings) to 39 s (12 atoms, 240 k-points, spin-polarised, light settings) on 4 vCPUs (Intel Xeon), summing to 3.9 min.", "r²SCAN single point, 4 runs (12 atoms, 240 k-points, spin-polarised, light settings): 10 to 20 s each on 16 vCPUs, summing to 60 s.", "r²SCAN relaxation (6 atoms, 450 k-points, 6 steps): 18 s on 4 vCPUs (Intel Xeon).", "r²SCAN relaxation (6 atoms, 1,120 k-points, 4 steps): 8 s on 16 vCPUs (AMD EPYC).", "r²SCAN single point with band energies (6 atoms, 560 k-points, bands at 491 k-points): 8 s on 16 vCPUs (Intel Xeon).", "Together these used 37 vCPU-minutes."]}}